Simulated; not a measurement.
{"formula": "C12H10N2O3", "space_group": "P-1", "property": "band gap", "method": {"name": "HSE06, without phonons or spin–orbit coupling, but for the values that name the coupling", "program": "dft", "known_error": ""}, "notes": ["Coordinates of k are in the reciprocal axes of the conventional cell."], "values": {"band_gap_eV": 2.92, "gap_type": "direct", "valence_top_at": "zone-boundary point k = (0.5, 0, 0)", "conduction_bottom_at": "zone-boundary point k = (0.5, 0, 0)", "least_direct_gap_eV": 2.92, "band_gap_with_spin_orbit_eV": 2.92}, "structure": {"cell": {"a": 6.994, "b": 7.575, "c": 10.848, "alpha": 84.3, "beta": 82, "gamma": 62.74}, "sites": [["C", "2i", 0.2019, 0.4769, 0.2197], ["C", "2i", 0.2002, 0.3165, 0.2931], ["C", "2i", 0.2287, 0.0551, 0.7516], ["C", "2i", 0.2314, 0.6467, 0.0144], ["C", "2i", 0.2321, 0.4696, 0.09], ["C", "2i", 0.2314, 0.1456, 0.238], ["C", "2i", 0.2491, 0.0327, 0.6241], ["C", "2i", 0.2647, 0.2978, 0.0356], ["C", "2i", 0.2648, 0.1365, 0.1091], ["C", "2i", 0.2699, 0.7401, 0.8011], ["C", "2i", 0.281, 0.8524, 0.5845], ["C", "2i", 0.2958, 0.7028, 0.6731], ["H", "2i", 0.0762, 0.7792, 0.0295], ["H", "2i", 0.1757, 0.3265, 0.3933], ["H", "2i", 0.1832, 0.6071, 0.2639], ["H", "2i", 0.2069, 0.1934, 0.7858], ["H", "2i", 0.232, 0.0194, 0.295], ["H", "2i", 0.2451, 0.1524, 0.5595], ["H", "2i", 0.2922, 0.2903, 0.9351], ["H", "2i", 0.2906, 0.0046, 0.0641], ["H", "2i", 0.302, 0.8216, 0.4869], ["H", "2i", 0.357, 0.6815, 0.0383], ["O", "2i", 0.2732, 0.5998, 0.8852], ["O", "2i", 0.2771, 0.5119, 0.5287], ["O", "2i", 0.43, 0.3626, 0.695], ["N", "2i", 0.2344, 0.9152, 0.8379], ["N", "2i", 0.3363, 0.5135, 0.6303]], "relaxed_in": "r²SCAN+rVV10", "starting_structure": "a measured one from the Crystallography Open Database"}, "ground_state": {"method": "r²SCAN+rVV10", "program": "dft", "energy_above_hull_meV_per_atom": 359, "band_gap_eV": 2.14, "magnetic_order": "none"}, "notes_on_the_results": {"notes": ["The conduction bands are as low at the zone-boundary point k = (0.5, 0, 0.5), to within 0.01 eV.", "Spin–orbit coupling doesn't change the gap in r²SCAN on this structure, and so is taken not to change HSE06's.", "The remaining notes are on the crystal's structure and ground state.", "Its volume ends 8% smaller than in the measured structure from which it began. The calculation leaves out thermal and zero-point expansion."]}, "run_times": {"this_property": ["HSE06 single point with band energies (54 atoms, 24 k-points, bands at 4 k-points): 32 s on 32 vCPUs (Intel Xeon).", "r²SCAN single point, 2 runs (54 atoms): 18 s (24 k-points) and 27 s (80 k-points) on 16 vCPUs (Intel Xeon).", "r²SCAN single point with band energies, 2 runs (54 atoms, 24 k-points): 13 s (bands at 15 k-points) and 73 s (bands at 86 k-points) on 16 vCPUs (Intel Xeon).", "r²SCAN+SOC single point with band energies (54 atoms, 24 k-points, with a search for the band edges over many further k-points): 19 s on 16 vCPUs (AMD EPYC).", "Together these used 57 vCPU-minutes.", "Of these, the runs added for a study of the band edges with spin–orbit coupling (methods run: r²SCAN, r²SCAN+SOC) used 40 vCPU-minutes.", "A calculation may also rest on runs that weren't added for it."]}}